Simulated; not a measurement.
{"formula": "C15H16N2O2", "space_group": "P2_1", "property": "Bader charges", "method": {"name": "r²SCAN+rVV10, with Bader's analysis of the density", "program": "our DFT code", "known_error": "In our tests on over 100 crystals, our DFT code's and VASP's mean charges of an element differed by 0.01 e in the median, and by about 0.3 e at most, in perchlorates, where our DFT code's match a calculation with all the electrons."}, "notes": ["Sites are numbered by element in the order of the structure's list, and are given only where an element's atoms differ by 0.05 e or more.", "A Bader charge is not an oxidation state: in a salt it's usually smaller, and in an alloy it also counts how the atoms share the space.", "Our own script averages the atoms' charges, and gives any maximum of the density on a bond between two like atoms of a non-metal or metalloid to those atoms.", "The remaining notes are on the crystal's structure and ground state.", "In a crystal of molecules, the gap in r²SCAN+rVV10 was typically 35 to 45% narrower than by G₀W₀ in our tests."], "caution": "The crystal's structure or ground state is in some doubt; see the notes after the results.", "structure": {"cell": {"a": 6.064, "b": 9.021, "c": 11.177, "beta": 96.98}, "sites": [["C", "2a", 0.003, 0, 0.2922], ["C", "2a", 0.0087, 0.107, 0.2043], ["C", "2a", 0.033, 0.3181, 0.0173], ["C", "2a", 0.1804, 0.4006, 0.3912], ["C", "2a", 0.1872, 0.9092, 0.3231], ["C", "2a", 0.2032, 0.1207, 0.1471], ["C", "2a", 0.2076, 0.4998, 0.3005], ["C", "2a", 0.3213, 0.1871, 0.5209], ["C", "2a", 0.3461, 0.2955, 0.4272], ["C", "2a", 0.3691, 0.93, 0.2611], ["C", "2a", 0.3827, 0.1071, 0.8958], ["C", "2a", 0.4025, 0.4966, 0.2444], ["C", "2a", 0.4114, 0.2245, 0.9938], ["C", "2a", 0.4283, 0.8955, 0.7183], ["C", "2a", 0.4595, 0.795, 0.6283], ["H", "2a", -0.0229, 0.3805, 0.092], ["H", "2a", 0.0309, 0.4038, 0.4354], ["H", "2a", 0.1072, 0.7546, 0.0278], ["H", "2a", 0.135, 0.676, 0.821], ["H", "2a", 0.1452, 0.4861, 0.6636], ["H", "2a", 0.085, 0.3976, 0.9531], ["H", "2a", 0.0833, 0.5834, 0.2738], ["H", "2a", 0.1851, 0.8233, 0.3904], ["H", "2a", 0.2481, 0.1362, 0.8252], ["H", "2a", 0.274, 0.8959, 0.7575], ["H", "2a", 0.3464, 1.0009, 0.9362], ["H", "2a", 0.3301, 0.7147, 0.5996], ["H", "2a", 0.4592, 0.106, 0.5363], ["H", "2a", 0.4298, 0.3341, 0.9547], ["H", "2a", 0.4402, 0.6988, 0.9444], ["H", "2a", 0.5151, 0.86, 0.28], ["O", "2a", 0.1661, 0.1818, 0.5812], ["O", "2a", 0.4134, 0.5969, 0.1559], ["N", "2a", 0.2208, 0.2255, 0.0603], ["N", "2a", 0.3795, 0.0311, 0.1748]], "relaxed_in": "r²SCAN+rVV10", "starting_structure": "a measured one from the Crystallography Open Database"}, "values": {"mean_charges_e": {"C": 0.27, "H": 0.05, "O": -1.18, "N": -1.29}, "charges_of_unlike_sites_e": {"C1": -0.04, "C2": -0.04, "C3": 0.34, "C4": -0.03, "C5": -0.04, "C6": 1.03, "C7": -0.02, "C8": 0.99, "C9": -0.02, "C10": 0.55, "C11": 0.46, "C12": 0.53, "C13": 0.4, "C14": 0.0, "C15": -0.04, "H1": 0.02, "H2": 0.09, "H3": 0.04, "H4": 0.05, "H5": 0.06, "H6": 0.06, "H7": 0.09, "H8": 0.07, "H9": 0.04, "H10": 0.06, "H11": 0.04, "H12": 0.06, "H13": 0.04, "H14": 0.05, "H15": 0.06, "H16": 0.05}, "mean_basin_volumes_Å3": {"C": 9.6, "H": 6.3, "O": 16.4, "N": 13.1}}, "ground_state": {"method": "r²SCAN+rVV10", "program": "our DFT code", "energy_above_hull_meV_per_atom": 203, "magnetic_order": "none"}, "notes_on_the_results": {"notes": ["The remaining notes are on the crystal's structure and ground state.", "The crystal's relaxation moved far from the starting structure.", "Its volume ends 10% smaller than in the measured structure from which it began. The calculation leaves out thermal and zero-point expansion."]}, "run_times": {"this_property": ["Our DFT code, r²SCAN+rVV10 single point with Bader charges (70 atoms, 72 k-points): 67 s on 16 vCPUs (Intel Xeon)."]}}